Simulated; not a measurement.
{"material": "amorphous Hf₄₉Sc₂₄Ta₁₉Mg₈ oxide", "family": "amorphous high-κ oxides", "design": {"base": "Hf", "second": "Sc", "second_percent": 24, "third": "Ta", "third_percent": 19, "fourth": "Mg", "fourth_percent": 8, "nitrogen": 0}, "nominal_atomic_percent": {"Hf": 16.93, "Mg": 2.76, "O": 65.46, "Sc": 8.29, "Ta": 6.56}, "method": "One cell of this glass, which learned potentials quenched from the melt and DFT then relaxed. One cell's values scatter about the glass's. Springs kept the hot anions from pairing. So fast a quench leaves more disorder than a real glass has, and the composition may really crystallise or unmix. VASP then calculated the cells in r²SCAN+rVV10 at one k-point, without spin. A cell counts as relaxed if no force is over 0.15 eV/Å. A learned potential proposes how the ions follow a strain or a field, and directions in which it slides are pinned. That can leave one cell's modulus a fifth too high. The moduli are Voigt's averages, an upper bound. Neighbours are counted within 1.32 times the cation's usual distance to its three nearest anions, and their means are over the cations. The mean bond length averages each kind of bond's median. The formation energy is from the elements' crystals and molecules, whose runs had their own cutoff and k-meshes, with no correction. The electrons' responses are plain r²SCAN's. The spectrum is of independent electrons on a finer mesh, with the empty bands raised by HSE06's shift. Tauc's line is fitted where α is 30,000 to 200,000 per cm, and no gap is given where it ends well below the cells' lowest transitions. The index is at 633 nm, from ε∞ in a finite field, with that spectrum's dispersion.", "check_against_measurements": {"summary": "Against measurements on dense films and bulk glasses of oxides and oxynitrides, this method's mean error, and its root-mean-square error in a change, were: density 1% low and 5% (45 cases); Young's modulus 18% low and 21% (29 cases); index 1% high and 3% (34 cases); dielectric constant κ 3% low and 37% (76 cases); Tauc gap 13% low and 23% (31 cases, and 1 with no value). Over amorphous materials of all sorts, they were 1% high and 2% for 50 bond lengths, and 1% high and 13% for 53 coordination numbers. No formation energy or thermal conductivity was compared.", "properties": {"density": {"bar": "met", "least_change_taken_as_resolved": "12%"}, "Young's modulus": {"bar": "missed, with an error in a change of 21% (23% among films), against a bar of 11% and 64% for predicting no change", "least_change_taken_as_resolved": "26%"}, "refractive index": {"bar": "missed, with an error in a change of 4.1% among films, against a bar of 3.5% and 19% for predicting no change", "least_change_taken_as_resolved": "7%"}, "dielectric constant κ": {"bar": "missed, with an error in a change of 37% (45% among films), against a bar of 15% and 90% for predicting no change", "least_change_taken_as_resolved": "57%"}, "Tauc gap": {"bar": "missed, with an error in a change of 23%, against a bar of 9% and 39% for predicting no change", "least_change_taken_as_resolved": "26%"}, "mean bond length": {"bar": "missed, with an error in a change of 2.7% among films, against a bar of 2% and 22% for predicting no change", "least_change_taken_as_resolved": "4%"}, "mean coordination number": {"bar": "missed, with an error in a change of 13% (15% among films), against a bar of 10% and 69% for predicting no change", "least_change_taken_as_resolved": "17%"}}}, "atoms_in_the_cell": {"Hf": 17, "Mg": 3, "O": 68, "Sc": 9, "Ta": 7}, "density_g_per_cm3": 7.735, "youngs_modulus_gpa": 151.111, "mean_coordination": 6.278, "mean_bond_length_angstrom": 2.089, "formation_energy_ev_per_atom": -3.546, "static_dielectric_constant": 18.738, "refractive_index": 2.103, "tauc_gap_ev": 4.953, "bulk_modulus_gpa": 118.908, "shear_modulus_gpa": 58.652, "electronic_dielectric_constant": 4.275, "hse06_gap_between_levels_at_gamma_ev": 4.518, "failures": [], "structure_from_the_learned_potential": {"cubic_cell_side_angstrom": 10.866, "positions_angstrom": {"Hf": [[2.275, 8.655, 4.001], [10.137, 6.194, 0.358], [7.604, 10.395, 5.871], [3.773, 3.276, 7.598], [6.477, 7.301, 6.511], [6.385, 2.286, 10.52], [6.574, 7.827, 0.426], [1.106, 5.014, 7.457], [9.549, 2.523, 5.861], [1.647, 8.372, 7.33], [6.726, 2.484, 7.227], [1.566, 8.767, 0.037], [1.339, 1.237, 8.011], [10.822, 10.365, 5.575], [7.508, 0.095, 2.261], [4.325, 10.742, 6.016], [9.236, 2.997, 2.157]], "Mg": [[2.682, 6.749, 1.936], [0.379, 10.622, 2.152], [7.261, 5.667, 9.125]], "O": [[1.777, 3.178, 8.117], [4.881, 10.396, 7.889], [10.296, 3.397, 4.206], [3.015, 9.145, 5.963], [7.558, 3.321, 8.92], [5.775, 9.092, 5.604], [0.555, 1.505, 5.96], [1.024, 5.685, 1.37], [0.759, 10.226, 7.433], [6.041, 0.998, 5.62], [10.629, 7.575, 7.766], [3.61, 5.133, 1.404], [10.156, 3.717, 7.374], [3.219, 1.435, 6.638], [6.37, 6.971, 2.452], [2.7, 7.0, 10.778], [1.424, 8.638, 2.102], [2.667, 8.951, 9.06], [7.661, 0.711, 0.142], [5.966, 9.458, 1.77], [9.338, 10.493, 1.579], [2.382, 6.626, 7.849], [0.703, 8.377, 5.376], [5.226, 3.523, 6.195], [2.129, 3.781, 3.622], [8.19, 1.119, 7.125], [4.192, 10.095, 3.827], [10.732, 7.888, 10.414], [2.917, 1.195, 2.493], [9.232, 0.512, 4.944], [9.639, 4.982, 2.116], [7.679, 7.129, 4.752], [7.74, 3.366, 5.679], [9.207, 10.04, 9.242], [7.383, 4.608, 3.245], [7.407, 3.47, 0.942], [0.269, 5.598, 5.762], [8.529, 7.187, 1.352], [5.622, 6.329, 7.982], [7.247, 9.025, 7.507], [5.146, 8.557, 10.021], [2.209, 6.521, 3.919], [5.97, 6.027, 10.773], [4.863, 3.939, 3.387], [7.881, 7.672, 9.747], [5.256, 2.311, 8.658], [9.273, 9.152, 6.261], [5.079, 6.787, 4.927], [7.289, 9.733, 3.851], [2.805, 4.59, 6.323], [0.531, 10.58, 0.135], [8.952, 5.22, 10.028], [2.762, 0.701, 9.262], [8.278, 6.661, 7.298], [0.602, 5.033, 9.645], [3.272, 9.894, 0.637], [7.952, 1.858, 3.177], [10.498, 1.469, 9.034], [9.972, 6.771, 3.772], [9.689, 2.395, 0.25], [3.963, 7.952, 2.843], [4.93, 3.157, 0.638], [2.074, 3.151, 0.49], [0.004, 1.712, 2.434], [1.194, 10.545, 3.982], [5.072, 0.564, 0.018], [3.536, 4.758, 9.286], [5.676, 1.205, 2.497]], "Sc": [[9.797, 7.107, 5.771], [3.683, 5.143, 4.635], [4.048, 6.855, 9.206], [1.189, 2.013, 3.905], [9.667, 3.501, 9.331], [0.525, 5.23, 3.65], [5.836, 4.722, 1.541], [3.412, 3.165, 2.029], [6.387, 2.901, 4.177]], "Ta": [[8.915, 8.41, 8.356], [9.679, 0.476, 10.582], [4.289, 0.029, 1.972], [5.603, 8.335, 3.709], [2.256, 4.843, 10.754], [4.144, 10.32, 9.618], [8.256, 6.275, 3.059]]}}, "structure_relaxed_by_dft": {"cubic_cell_side_angstrom": 10.799, "positions_angstrom": {"Hf": [[2.262, 8.598, 3.967], [10.064, 6.199, 0.332], [7.55, 10.303, 5.918], [3.699, 3.278, 7.581], [6.467, 7.239, 6.499], [6.328, 2.271, 10.454], [6.543, 7.789, 0.423], [1.051, 5.045, 7.41], [9.461, 2.51, 5.802], [1.685, 8.308, 7.267], [6.641, 2.483, 7.178], [1.552, 8.734, 0.005], [1.303, 1.243, 7.958], [10.754, 10.286, 5.551], [7.493, 0.077, 2.283], [4.295, 10.704, 5.956], [9.162, 3.008, 2.148]], "Mg": [[2.684, 6.734, 1.906], [0.397, 10.547, 2.123], [7.207, 5.597, 9.077]], "O": [[1.707, 3.192, 8.098], [4.913, 10.399, 7.819], [10.214, 3.385, 4.154], [3.02, 9.084, 5.912], [7.492, 3.319, 8.871], [5.739, 9.04, 5.626], [0.523, 1.491, 5.931], [1.014, 5.704, 1.351], [0.756, 10.137, 7.414], [6.008, 1.01, 5.558], [10.646, 7.367, 7.661], [3.573, 5.097, 1.398], [10.058, 3.717, 7.3], [3.152, 1.433, 6.585], [6.336, 6.922, 2.448], [2.678, 6.972, 10.697], [1.395, 8.587, 2.063], [2.665, 8.928, 8.986], [7.612, 0.705, 0.172], [5.956, 9.413, 1.753], [9.291, 10.374, 1.573], [2.439, 6.586, 7.807], [0.708, 8.314, 5.333], [5.136, 3.508, 6.144], [2.13, 3.755, 3.612], [8.104, 1.112, 7.116], [4.222, 10.046, 3.829], [10.627, 7.885, 10.203], [2.907, 1.163, 2.492], [9.145, 0.476, 4.937], [9.591, 4.983, 2.072], [7.65, 7.044, 4.75], [7.66, 3.363, 5.65], [9.144, 9.976, 9.169], [7.377, 4.555, 3.225], [7.347, 3.448, 0.946], [0.27, 5.538, 5.66], [8.483, 7.194, 1.339], [5.603, 6.226, 7.93], [7.237, 8.912, 7.509], [5.13, 8.521, 9.942], [2.232, 6.485, 3.884], [5.883, 6.006, 10.7], [4.84, 3.914, 3.345], [7.847, 7.597, 9.698], [5.191, 2.306, 8.618], [9.246, 9.064, 6.287], [5.038, 6.766, 4.897], [7.244, 9.63, 3.864], [2.74, 4.575, 6.3], [0.535, 10.534, 0.112], [8.867, 5.174, 10.014], [2.756, 0.744, 9.19], [8.264, 6.583, 7.28], [0.566, 5.045, 9.591], [3.237, 9.843, 0.603], [7.929, 1.835, 3.186], [10.375, 1.466, 8.943], [9.938, 6.777, 3.71], [9.63, 2.39, 0.249], [3.945, 7.963, 2.779], [4.873, 3.144, 0.615], [1.995, 3.121, 0.515], [10.787, 1.683, 2.428], [1.203, 10.486, 3.961], [5.044, 0.556, 0.03], [3.524, 4.706, 9.255], [5.656, 1.213, 2.475]], "Sc": [[9.737, 7.045, 5.709], [3.666, 5.076, 4.629], [4.076, 6.781, 9.181], [1.181, 1.982, 3.888], [9.597, 3.483, 9.265], [0.541, 5.205, 3.609], [5.786, 4.697, 1.534], [3.377, 3.124, 2.015], [6.333, 2.842, 4.137]], "Ta": [[8.965, 8.286, 8.347], [9.595, 0.477, 10.51], [4.288, 10.798, 1.943], [5.58, 8.294, 3.719], [2.216, 4.81, 10.695], [4.129, 10.272, 9.523], [8.217, 6.241, 3.032]]}}, "run_times": ["melt and quench on the learned potential PET-MAD-S 1.6 (with VASP's single points, to correct its pressure), 6 runs (98 to 104 atoms): 3,811 to 5,250 s each on 4 vCPUs (Intel Xeon).", "r²SCAN+rVV10 relaxation in VASP, 6 runs (98 to 104 atoms): 355 to 13,404 s each on 16 vCPUs (AMD EPYC, Intel Xeon).", "r²SCAN response to a field in VASP, 4 runs (98 to 104 atoms): 1,681 to 2,624 s each on 16 vCPUs (AMD EPYC).", "r²SCAN+rVV10 force constants in VASP, 4 runs (98 to 104 atoms): 733 to 1,282 s each on 16 vCPUs (AMD EPYC, Intel Xeon).", "r²SCAN+rVV10 elastic constants in VASP, 5 runs (98 to 104 atoms): 1,043 to 1,859 s each on 16 vCPUs (AMD EPYC, Intel Xeon).", "HSE06 levels in VASP, 4 runs (98 to 104 atoms): 241 to 282 s each on 16 vCPUs (AMD EPYC, Intel Xeon).", "r²SCAN optical spectrum in VASP, 4 runs (98 to 104 atoms): 814 to 1,038 s each on 16 vCPUs (AMD EPYC).", "r²SCAN+rVV10 elastic constants in VASP, with no result: 1,773 s on 16 vCPUs (AMD EPYC)."]}